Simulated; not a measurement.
{"formula": "InZr3N2", "space_group": "P6_3/mmc", "property": "phonon-limited electrical resistivity", "method": {"name": "Harmonic phonons and their coupling to the electrons by linear response in r²SCAN, without spin–orbit coupling, and then the Boltzmann equation, whose result our own script scales to the converged plasma energy", "program": "dft", "known_error": "In our tests it gave 0.35 to 1.6 times the measured resistivities of 37 compounds, and typically 0.85 times."}, "notes": ["The mesh of phonons stands for a supercell 13 Å wide. The electrons' smearing of 0.4 eV, with which the phonons were calculated, can hide a weak charge-density wave. For the sums over the Fermi surface, the phonons and their coupling were interpolated onto a much denser mesh.", "The resistivity that is given without an axis is the inverse of the conductivity's mean over directions, the mean free path is a mean too, and the plasma energy a root mean square.", "In our tests on 20 superconductors, λ in r²SCAN was typically 1.5 times the value inferred from experiment."], "structure": {"cell": {"a": 3.258, "c": 20.374}, "sites": [["In", "2b", 0, 0, 0.25], ["Zr", "2a", 0, 0, 0], ["Zr", "4f", "1/3", "2/3", 0.128], ["N", "4f", "1/3", "2/3", 0.5642]], "relaxed_in": "r²SCAN", "starting_structure": "a calculated one from the Open Quantum Materials Database"}, "values": {"resistivity_300K_microohm_cm": 90, "resistivity_by_axis_300K_microohm_cm": {"a": 88, "c": 94}, "resistivity_rise_300K_percent_per_K": 0.41, "resistivity_77K_microohm_cm": 10, "resistivity_of_8nm_wire_along_best_of_three_axes_300K_microohm_cm": 110, "current_weighted_mean_free_path_300K_nm": 2.9, "drude_lifetime_300K_fs": 7.6, "electronic_thermal_conductivity_by_wiedemann_franz_300K_W_per_m_K": 8.2, "plasma_energy_eV": 2.7, "plasma_energy_by_axis_eV": {"a": 2.7, "c": 2.6}, "root_mean_square_fermi_speed_1e6_m_per_s": 0.29, "states_of_both_spins_at_fermi_level_per_eV_per_atom": 0.5, "electron_phonon_coupling_lambda": 0.69, "transport_electron_phonon_coupling": 0.71, "phonon_energy_below_which_half_of_the_transport_coupling_lies_meV": 22, "phonon_energy_below_which_half_of_the_resistivity_at_77K_lies_meV": 18}, "ground_state": {"method": "r²SCAN", "program": "dft", "energy_above_hull_meV_per_atom": 26, "magnetic_order": "none"}, "notes_on_the_results": {"notes": ["In μΩ cm, the resistivity is 1207 times the transport coupling, λ_tr, over the square of the plasma energy in eV, times 0.89 for how fully 300 K excites the phonons, and times 0.85 for the rest: the current favours the states that scatter least, and the bands change within kT of the Fermi level. The rise with temperature and the value at 77 K are by Ziman's formula, which at 77 K lay 10 to 80% above the full Boltzmann equation in our tests.", "The mean free path is so short that a real crystal's resistivity would begin to saturate, below the value given. The wire is a square one along the best of three directions at right angles, whose walls scatter every electron diffusely. Wires in other directions may differ: in our two tests on cubic metals, they gave up to 7% more in NiAl, and about twice as much in ReO₃.", "The mean free path isn't scaled to the converged plasma energy, and its convergence with the mesh for the Fermi surface wasn't checked. With an eighth of the points on the mesh for the Fermi surface, the resistivity comes out within 1%, and the wire's differs by under 1%. The density of states on the mesh for the Fermi surface is 6% above the converged one, so λ is probably about as much too high. The figure that is given for the states at the Fermi level is the converged one, and not the mesh's. There were 2 runs, in which the phonons' mesh, the k-points and the Fermi surface's mesh stood for supercells of the following widths. At 13, 39 and 104 Å, the Fermi surface wasn't well resolved, and λ was 0.69. The run at 13, 39 and 156 Å gave this result. The phonons' own mesh wasn't refined. At q = (0, 0, 0.5) and q = (0.5, 0, 0.5) in the reciprocal axes of the cell that is given, where a distortion would double the primitive cell, the phonons are merely interpolated, so an instability there could be missed."]}, "run_times": {"this_property": ["r²SCAN single point, 2 runs (12 atoms): 10 s (98 k-points) and 15 s (675 k-points) on 4 vCPUs (Intel Xeon 6975P-C).", "r²SCAN relaxation (12 atoms, 288 k-points, 5 steps): 14 s on 4 vCPUs (AMD EPYC 9R45).", "r²SCAN DFPT electron–phonon coupling with its ground state, Boltzmann resistivity and Eliashberg equations, 2 runs (12 atoms, 432 k-points, 16-point q-mesh): 18 min (8,192-point fine k- and q-mesh) and 49 min (27,648-point fine k- and q-mesh) on 60 vCPUs.", "Together these used 67 vCPU-hours."]}}